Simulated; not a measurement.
{"formula": "Ag2HgSnSe3S", "space_group": "Cm", "property": "band gap", "method": {"name": "HSE06, without phonons or spin–orbit coupling, but for the values that name the coupling", "program": "dft", "known_error": "In our tests on 80 compounds of Cu or Ag, HSE06 missed the measured gap by 0.35 eV on average, and was usually too narrow."}, "notes": ["The change that spin–orbit coupling makes to the gap is from HSE06 made self-consistent with it.", "The remaining notes are on the crystal's structure and ground state.", "The ground state's two gaps alone don't show whether spin–orbit coupling has inverted the bands."], "values": {"band_gap_eV": 0.61, "gap_type": "direct", "valence_top_at": "Γ", "conduction_bottom_at": "Γ", "least_direct_gap_eV": 0.61, "band_gap_with_spin_orbit_eV": 0.54, "least_direct_gap_with_spin_orbit_eV": 0.54}, "structure": {"cell": {"a": 8.327, "b": 8.425, "c": 7.347, "beta": 124.24}, "sites": [["Ag", "4b", 0, 0.2289, 0], ["Hg", "2a", 0.5323, 0, 0.483], ["Sn", "2a", 1.0214, 0, 0.4844], ["Se", "2a", 0.6492, 0, 0.2161], ["Se", "4b", 0.1242, 0.242, 0.7357], ["S", "2a", 0.1463, 0, 0.2558]], "relaxed_in": "r²SCAN+rVV10", "starting_structure": "a calculated one from the Open Quantum Materials Database"}, "ground_state": {"method": "r²SCAN+rVV10", "program": "dft", "energy_above_hull_meV_per_atom": 24, "band_gap_eV": 0.12, "band_gap_with_spin_orbit_eV": 0.1, "magnetic_order": "none"}, "run_times": {"this_property": ["HSE06 single point with band energies, 4 runs (8 atoms): from 32 s (45 k-points, bands at 1 k-point) to 2.0 min (75 k-points, bands at 1 k-point) on 16 vCPUs, summing to 5.2 min.", "HSE06 single point, 2 runs (8 atoms): 30 s (45 k-points) and 2.0 min (75 k-points) on 16 vCPUs.", "HSE06+SOC single point with band energies, 2 runs (8 atoms, 45 k-points): 4.0 min (bands at 1 k-point) and 5.0 min (bands at 5 k-points) on 32 vCPUs (Intel Xeon).", "Together these used 6.8 vCPU-hours."]}}